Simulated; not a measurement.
{"formula": "TiP2S6", "space_group": "R3", "property": "band gap under pressure", "method": {"name": "r²SCAN+rVV10, from cells of slightly less and more volume with the shape and atoms relaxed, at 0 K", "program": "dft", "known_error": "In our tests of r²SCAN on nine mostly stiff crystals without moments, the gap's dE/d ln V was on average 1.0 eV from the measured one and its dE/dP 7 meV per GPa, though a soft crystal's error per GPa can be many times that."}, "notes": ["Its molecules, chains or layers are only weakly bound to one another, so the modulus, and any slope per GPa, is rough.", "The remaining notes are on the crystal's structure and ground state.", "The gap in r²SCAN+rVV10 is typically 20 to 30% too narrow, by our tests."], "values": {"gap_slope_with_pressure_meV_per_GPa": -57.6, "gap_slope_with_log_volume_eV": 1.14, "least_direct_gap_slope_with_log_volume_eV": 1.02, "hydrostatic_bulk_modulus_GPa": 19.8}, "structure": {"cell": {"a": 6.004, "c": 19.084}, "sites": [["Ti", "3a", 0, 0, 0], ["P", "3a", 0, 0, 0.2764], ["P", "3a", 0, 0, 0.3897], ["S", "9b", 0.0105, 0.3701, 0.7501], ["S", "9b", 0.0117, 0.6396, 0.5829]], "relaxed_in": "r²SCAN+rVV10", "starting_structure": "a calculated one from the Alexandria database"}, "ground_state": {"method": "r²SCAN+rVV10", "program": "dft", "energy_above_hull_meV_per_atom": 0, "band_gap_eV": 1.45, "magnetic_order": "none"}, "notes_on_the_results": {"notes": ["With 2% less and more volume (steps of 0.02 in ln V), and the shape and atoms relaxed, the pressure changes by +0.43 and −0.36 GPa, which is a bulk modulus of 19.8 GPa. Each 1% of volume changes a by 0.18% and c by 0.64%.", "The r²SCAN+rVV10 gap changes by −23 meV when squeezed and by +22 meV when stretched, so dE/d ln V is 1.14 eV and dE/dP is −57.6 meV per GPa.", "The least direct gap changes by −21 meV when squeezed and by +19 meV when stretched, so its dE/d ln V is 1.02 eV and its dE/dP is −51.4 meV per GPa."]}, "run_times": {"this_property": ["r²SCAN+rVV10 relaxation in a fixed cell, 5 runs (9 atoms, 200 k-points): from 9 s to 12 s (both of those: 5 steps) on 16 vCPUs (AMD EPYC), summing to 53 s.", "r²SCAN+rVV10 single point with band energies, 3 runs (9 atoms, 4×4×4 k-mesh, bands at 38 k-points): 9 to 10 s each on 4 vCPUs (AMD EPYC), summing to 28 s.", "Together these used 16 vCPU-minutes."]}}